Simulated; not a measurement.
{"formula": "AsO2", "space_group": "P-1", "property": "refractive index and optical absorption", "method": {"name": "r²SCAN+rVV10 by independent particles, moved to HSE06's gap, without excitons, local fields, phonons or spin–orbit coupling", "program": "dft", "known_error": "In our tests on 54 crystals with direct gaps over 1.2 eV, it missed the refractive index measured below the gap by 3% on average, while Abbe numbers were about a quarter too high, and absorption near the edge was often only half the measured."}, "notes": ["Local fields would lower the index and the absorption most for light polarised perpendicular to its layers. In our tests on four layered semiconductors, that index less the one within the layers was 0.2 to 0.6 too high, so a large birefringence may be half the real one, and a small one many times too small or of the wrong sign.", "Coordinates of k are in the reciprocal axes of the conventional cell.", "The remaining notes are on the crystal's structure and ground state.", "The gap in r²SCAN+rVV10 is typically 20 to 30% too narrow, by our tests."], "values": {"refractive_index_at_long_wavelengths": 1.91, "electronic_permittivity": 3.64, "refractive_index_at_589_nm": 1.95, "refractive_index_at_589_nm_by_polarisation": {"at 36° from b": 1.88, "at 33° from a": 1.91, "at 21° from c": 2.05}, "birefringence_at_long_wavelengths": 0.145, "birefringence_at_589_nm": 0.162, "abbe_number": 33, "onset_of_direct_absorption_at_1_per_μm_eV": 4.94, "onset_above_band_gap_eV": 0.25, "onset_of_direct_absorption_at_10_per_μm_eV": 5.06, "direct_absorption_at_589_nm_per_μm": 0, "efficiency_of_an_ideal_solar_cell_0.5_μm_thick_by_direct_absorption_percent": 0.0}, "structure": {"cell": {"a": 4.576, "b": 5.584, "c": 6.851, "alpha": 107.8, "beta": 105.63, "gamma": 94.79}, "sites": [["As", "2i", 0.0489, 0.1506, 0.2959], ["As", "2i", 0.4511, 0.507, 0.7943], ["O", "2i", 0.1939, 0.4294, 0.2391], ["O", "2i", 0.2454, 0.2274, 0.5808], ["O", "2i", 0.2846, 0.7229, 0.6703], ["O", "2i", 0.4291, 0.702, 0.0469]], "relaxed_in": "r²SCAN+rVV10", "starting_structure": "a calculated one from the Alexandria database"}, "ground_state": {"method": "r²SCAN+rVV10", "program": "dft", "energy_above_hull_meV_per_atom": 21, "magnetic_order": "none"}, "notes_on_the_results": {"notes": ["Every transition is moved up by 1.01 eV, which makes the least direct gap 4.94 eV, as in HSE06. The band gap in HSE06 is 4.69 eV, and without phonons nothing is absorbed between the two.", "The transition across r²SCAN+rVV10's least direct gap, at a point near k = (0.3, 0.21, −0.26), is weak: its Kane energy 2|p|²/m is 0.92 eV, as a mean over polarisations. The first transition at that point whose mean Kane energy is 1 eV or more lies 1.43 eV higher.", "Some polarisation reaches 1 per μm at 4.94 eV, and at 5.14 eV all of them do, a spread of 0.20 eV. The first polarisation lies at 15° from c and the last at 32° from a, 89° apart.", "Up to 12 eV, the mean ε₂, smoothed by 0.1 eV, has peaks of 1.9 at 5.3 eV, 3.7 at 7.1 eV, 3.8 at 8.7 eV and 3.9 at 9.4 eV.", "The onsets share the error of HSE06's gap. In our tests on crystals other than halides to which it gave 4 to 6 eV, HSE06 missed 14 measured band gaps by 0.4 eV on average, nearly always too narrow, and 28 edges of absorption by as much, either way.", "The remaining notes are on the crystal's structure and ground state.", "The crystal lies 21 meV per atom above another structure of this formula, a measured one (COD 9007637) in space group Pnma."]}, "run_times": {"this_property": ["HSE06 single point with band energies (12 atoms, 36 k-points, bands at 9 k-points): 16 s on 16 vCPUs (AMD EPYC).", "r²SCAN+rVV10 single point with independent-particle optics (12 atoms, 112 k-points, 90 bands, k·p interpolation between the k-points): 18 s on 16 vCPUs (AMD EPYC).", "r²SCAN+rVV10 single point with independent-particle optics (12 atoms, 112 k-points, 1 k-point for the optics, 21 empty bands): 11 s on 16 vCPUs (AMD EPYC).", "Together these used 12 vCPU-minutes."]}}